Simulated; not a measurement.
{"property": "core-level binding energies and their shifts (XPS)", "surface": "β-Si₃N₄(0001) with 6.0 NH₂ and 6.0 NH per nm²", "species": "What this step leaves on the surface.", "step": "Neutral ligand's displacement, on β-Si₃N₄(0001) with 6.0 NH₂ and 6.0 NH per nm²: a surface N displaces CO from Ru(dmbd)(CO)₃", "equation": "Ru(dmbd)(CO)₃ → Ru(dmbd)(CO)₂* + CO", "notation": "A star marks what is bound to the surface. dmbd is 2,3-dimethylbutadiene and CO is carbonyl.", "molecules": ["Ru(dmbd)(CO)₃, tricarbonyl(2,3-dimethylbutadiene)ruthenium", "CO, carbon monoxide"], "structure_from": "r²SCAN+rVV10 in our DFT code relaxed it, after a search with a learned potential. In that functional the step's energy is +0.44 eV, where a negative one is downhill. That doesn't show that the step occurs, and the product may have lower forms.", "series": ["Core levels after a step on several surfaces: a surface X displaces CO from Ru(dmbd)(CO)₃, changing the surface", "Core levels after a step on β-Si₃N₄(0001) with 6.0 NH₂ and 6.0 NH per nm²: a surface N displaces CO from a precursor of Ru, changing the rest of the precursor"], "slab": "The slab was cut from the bulk crystal, with five atomic planes. Its lowest layers are held at the bulk's places, and their cut bonds are capped with H. Its top was annealed with the learned potential PET-MAD-S 1.6, and r²SCAN+rVV10 then chose among several forms. Here its cell has 45 Si, 69 N, 55 H, Ru, 8 C and 2 O in all, on 1.50 nm², which makes 0.67 of the added species per nm². The crystal's own narrow channels run straight through the slab, to its held back.", "definition": "A binding energy is the energy that takes one electron out of that atom's core shell, with the other electrons relaxed and the nuclei held, as in the main line of an X-ray photoelectron spectrum (XPS). It counts from the clean face's vacuum level, with the substrate's own lines held where they are on the clean face, as spectra are aligned in practice. A measured spectrum counts from the sample's Fermi level, and so lies several eV lower, so it's the distances between the lines here, the substrate's included, that compare with one. A shift is this line less the other, so that a positive one is a higher binding energy. Its initial-state part is the change in the depth of the shell's Kohn–Sham level without a hole, and its final-state part is the rest, which is negative where the hole is better screened. Satellites, multiplets and vibrations are left out.", "method": "Plane-wave PAW DFT in VASP 6.6.1, in r²SCAN, HSE06 and PBEsol, all on that one structure, with a cutoff of 450 eV, real-space projectors, Gaussian smearing of 0.05 eV, the Γ point, and the Coulomb kernel cut off across the vacuum. The PAW files are Si_GW, N_GW, H, Ru, C and O. Each energy is the difference of two self-consistent total energies, with and without the hole (ΔSCF). The hole is spherical and has no spin, and the rest of the core is frozen. The runs have no spin. The electron leaves the slab. Our own classical correction turns the thin slab, with a hole in every cell, into a thick solid with one hole. It treats the hole as a charge in a layered dielectric (after Komsa and Pasquarello, Phys. Rev. Lett. 110, 095505, 2013), whose permittivity is the slab's own answer to a field in r²SCAN. With a hole the bands' fillings are held, with few or no empty bands, so VASP's warnings of too few bands and of their order are expected. The energy is minimised until a step gains under 3 meV, or for at most 16 steps (twice, if those still gain over 30), in PBEsol from the ground state's orbitals, and then in each other functional from the last one's. That aims at the state which grows out of the ground state, though where the hole pulls an empty level down, electrons can drift into it. Charges are Bader's, from critic2, and count the hole's own. They're only a rough guide to a shift, since a hole makes its atom's basin swell, and the border between two atoms of one element moves easily. So a species' gain of Bader electrons overstates what the hole draws from the slab, most of all where its atom is bonded to the surface. A bond here is a distance within about 0.4 Å of the sum of two covalent radii.", "scale": "The calculation gives only differences, so each functional is made to match one measured line of each element, which no shift depends on: Ru 3d5/2 at 280 eV from the Fermi level in ruthenium (as given by the X-Ray Data Booklet), with HSE06 made to match r²SCAN on RuCp2 gas instead; O 1s at 539.9 eV in H2O gas (as given by Ozaki et al., 2016); C 1s at 290.84 eV in CH4 gas (as given by Wang and Chong, 2025); N 1s at 405.52 eV in NH3 gas (as given by Jana and Herbert, 2023); Si 2p3/2 at 107.1 eV in SiH4 gas (our estimate from the 107.3 eV that Ozaki et al., 2016 give for Si 2p, which we take for the doublet's centre). ", "known_errors": "Our lab check was on OH, water and small molecules on oxides, half of them on TiO₂. r²SCAN missed 14 measured shifts between two lines of one element in one sample by 0.30 eV on average, or 11% of their mean size (HSE06 by 0.31 eV and PBEsol by 0.29 eV), and by 1.1 at most, and had the right sign in 14 of the 14 of 0.2 eV or more. It missed 4 distances between lines of unlike elements by 0.34 eV on average, or 0.16% (HSE06 by 0.26 eV and PBEsol by 0.53 eV), and by 0.5 at most. That met our own marks. It had no case like this one, with such a species on this sort of substrate, so these values' errors may be larger. A transition metal's own line in a compound is less sure: r²SCAN missed 6 measured shifts of Ti, Cr, Fe and Co between gases by 0.45 eV on average, or 18% (HSE06 by 0.30 eV). The scale of Ru is set in a metallic crystal, and carries over to other materials less well. On such scales r²SCAN's binding energies of gases were off from measurements by -0.1 to +0.1 eV for Sn, -1.2 to -0.3 eV for Ti, -1.1 to -0.3 eV for Cr, +0.3 to +0.4 eV for Fe and +0.2 to +0.9 eV for Co (at most 0.3%), and no other element was tested. A distance between such a line and another element's has that error too, and shifts between like compounds should be surer. On the molecules by which we chose the PAW files, r²SCAN's shifts differed on average from those of all-electron PySCF, whose whole core relaxes, by 0.34 eV for Ru (5%; 3 molecules; 0.07 eV in the final-state part alone), 0.03 eV for O (2%; 8 molecules; 0.05 eV in the final-state part alone), 0.05 eV for C (1%; 10 molecules; 0.03 eV in the final-state part alone), 0.04 eV for N (1%; 8 molecules; 0.02 eV in the final-state part alone) and 0.18 eV for Si (7%; 6 molecules; 0.11 eV in the final-state part alone). In tests on a few insulators and semiconductors, a line moved by 0.03 eV on average and 0.16 at most with the holes twice as far apart, at the same coverage (21 holes, in PBEsol); by 0.03 eV on average and 0.10 at most with a thicker slab (9 holes, in PBEsol); by 0.01 eV on average and 0.08 at most with a finer k-mesh (15 holes, in PBEsol); by 0.03 eV on average and 0.13 at most with a cutoff of 600 eV and exact projectors (9 holes, in r²SCAN). Between our thin slabs of one compound, the distance of the substrate's own lines from each other varies by up to about 0.4 eV (0.7 in SrTiO₃). No shift of a surface species from a free molecule was checked against measurements, and such a one also has the error of the face's vacuum level. The lines are for this coverage, and include the field of the species in the other cells. In three PBEsol tests outside metals, a quarter of the coverage moved a line by 0.14 to 0.37 eV, or 14 to 27% of the species' change to the vacuum level. A line also depends on its structure: bonds 0.02 Å shorter moved one molecule's Hf 4f by 0.22 eV.", "substrate": {"about": "Its own lines are of a hole on one atom near the clean slab's middle, which is only 4 Å under its outermost atoms, moved by their initial-state shifts to the mean of that element's atoms there.", "binding_energy_eV": {"Si 2p3/2": {"r²SCAN": 104.67, "HSE06": 104.68, "PBEsol": 104.55}, "N 1s": {"r²SCAN": 400.42, "HSE06": 400.44, "PBEsol": 400.55}}, "standard_deviation_of_those_atoms'_levels_in_r²SCAN_eV": {"Si": 0.05, "N": 0.1}, "electronic_permittivity_in_the_slab's_middle_in_r²SCAN": 4.0, "change_of_the_vacuum_level_from_the_clean_face's_in_r²SCAN_eV": 0.61}, "lines": [{"line": "Ru 3d5/2", "atom": "Ru1", "which_is": "Ru in C8H10O2Ru, bonded to 6 C, and to N of the surface", "atoms_like_it_with_itself": 1, "bond_lengths_ang": {"C": [1.86, 1.87, 2.13, 2.2, 2.2, 2.23], "surface N": [2.3]}, "height_over_the_clean_face's_outermost_heavy_atom_ang": 2.2, "binding_energy_eV": {"r²SCAN": 285.0, "HSE06": 284.9, "PBEsol": 284.81}, "shifts": [{"from": "free Ru(dmbd)(CO)3's Ru bonded to 7 C", "eV": {"r²SCAN": -2.4, "HSE06": -2.36, "PBEsol": -2.41}, "initial-state_part_in_r²SCAN_eV": -1.65, "final-state_part_in_r²SCAN_eV": -0.75}], "in_r²SCAN": {"bader_charge_without_and_with_the_hole_e": [0.76, 0.42], "species'_gain_of_bader_electrons_with_the_hole": 0.17, "correction_for_the_hole's_images_already_included_eV": 2.51}}, {"line": "O 1s", "atom": "O2", "which_is": "O in C8H10O2Ru, bonded to C", "atoms_like_it_with_itself": 2, "bond_lengths_ang": {"C": [1.16]}, "height_over_the_clean_face's_outermost_heavy_atom_ang": 2.2, "binding_energy_eV": {"r²SCAN": 536.57, "HSE06": 536.62, "PBEsol": 536.57}, "shifts": [{"from": "free Ru(dmbd)(CO)3's O bonded to C", "eV": {"r²SCAN": -2.59, "HSE06": -2.61, "PBEsol": -2.61}, "initial-state_part_in_r²SCAN_eV": -1.64, "final-state_part_in_r²SCAN_eV": -0.95}], "in_r²SCAN": {"bader_charge_without_and_with_the_hole_e": [-1.18, -0.7], "species'_gain_of_bader_electrons_with_the_hole": 0.13, "range_of_the_like_atoms'_initial-state_shifts_from_this_one_eV": [0.0, 0.26], "correction_for_the_hole's_images_already_included_eV": 2.48}}, {"line": "C 1s", "atom": "C3", "which_is": "C in C8H10O2Ru, bonded to O and Ru", "atoms_like_it_with_itself": 2, "bond_lengths_ang": {"O": [1.16], "Ru": [1.87]}, "height_over_the_clean_face's_outermost_heavy_atom_ang": 2.1, "binding_energy_eV": {"r²SCAN": 290.45, "HSE06": 290.88, "PBEsol": 290.45}, "shifts": [{"from": "free Ru(dmbd)(CO)3's C bonded to O and Ru", "eV": {"r²SCAN": -2.56, "HSE06": -2.56, "PBEsol": -2.55}, "initial-state_part_in_r²SCAN_eV": -1.58, "final-state_part_in_r²SCAN_eV": -0.98}], "in_r²SCAN": {"bader_charge_without_and_with_the_hole_e": [0.91, 0.34], "species'_gain_of_bader_electrons_with_the_hole": 0.14, "range_of_the_like_atoms'_initial-state_shifts_from_this_one_eV": [0.0, 0.14], "correction_for_the_hole's_images_already_included_eV": 2.48}}, {"line": "C 1s", "atom": "C4", "which_is": "C in C8H10O2Ru, bonded to 2 H, C and Ru", "atoms_like_it_with_itself": 2, "bond_lengths_ang": {"H": [1.08, 1.08], "C": [1.44], "Ru": [2.2]}, "height_over_the_clean_face's_outermost_heavy_atom_ang": 2.6, "binding_energy_eV": {"r²SCAN": 287.75, "HSE06": 287.74, "PBEsol": 287.87}, "shifts": [{"from": "free Ru(dmbd)(CO)3's C bonded to 2 H, C and Ru", "eV": {"r²SCAN": -2.07, "HSE06": -2.08, "PBEsol": -2.09}, "initial-state_part_in_r²SCAN_eV": -1.2, "final-state_part_in_r²SCAN_eV": -0.87}], "in_r²SCAN": {"bader_charge_without_and_with_the_hole_e": [-0.12, -1.18], "species'_gain_of_bader_electrons_with_the_hole": 0.11, "range_of_the_like_atoms'_initial-state_shifts_from_this_one_eV": [0.0, 0.15], "correction_for_the_hole's_images_already_included_eV": 2.49}}, {"line": "C 1s", "atom": "C5", "which_is": "C in C8H10O2Ru, bonded to 3 C and Ru", "atoms_like_it_with_itself": 2, "bond_lengths_ang": {"C": [1.42, 1.45, 1.5], "Ru": [2.2]}, "height_over_the_clean_face's_outermost_heavy_atom_ang": 3.9, "binding_energy_eV": {"r²SCAN": 288.98, "HSE06": 289.02, "PBEsol": 289.09}, "shifts": [{"from": "free Ru(dmbd)(CO)3's C bonded to 3 C and Ru", "eV": {"r²SCAN": -2.04, "HSE06": -2.05, "PBEsol": -2.05}, "initial-state_part_in_r²SCAN_eV": -1.2, "final-state_part_in_r²SCAN_eV": -0.84}], "in_r²SCAN": {"bader_charge_without_and_with_the_hole_e": [-0.13, -1.2], "species'_gain_of_bader_electrons_with_the_hole": 0.12, "correction_for_the_hole's_images_already_included_eV": 2.56}}, {"line": "C 1s", "atom": "C6", "which_is": "C in C8H10O2Ru, bonded to 3 H and C", "atoms_like_it_with_itself": 2, "bond_lengths_ang": {"H": [1.09, 1.09, 1.1], "C": [1.5]}, "height_over_the_clean_face's_outermost_heavy_atom_ang": 4.3, "binding_energy_eV": {"r²SCAN": 289.27, "HSE06": 289.26, "PBEsol": 289.25}, "shifts": [{"from": "free Ru(dmbd)(CO)3's C bonded to 3 H and C", "eV": {"r²SCAN": -1.65, "HSE06": -1.64, "PBEsol": -1.67}, "initial-state_part_in_r²SCAN_eV": -0.94, "final-state_part_in_r²SCAN_eV": -0.71}], "in_r²SCAN": {"bader_charge_without_and_with_the_hole_e": [0.03, -1.1], "species'_gain_of_bader_electrons_with_the_hole": 0.1, "range_of_the_like_atoms'_initial-state_shifts_from_this_one_eV": [0.0, 0.11], "correction_for_the_hole's_images_already_included_eV": 2.67}}, {"line": "N 1s", "atom": "N7", "which_is": "surface N bonded to 2 H and Si, and to Ru of the species", "atoms_like_it_with_itself": 1, "bond_lengths_ang": {"H": [1.02, 1.02], "Si": [1.78], "species Ru": [2.3]}, "hydrogen_bonds": ["donated to N, 2.17 Å from the H"], "height_over_the_clean_face's_outermost_heavy_atom_ang": 0.1, "binding_energy_eV": {"r²SCAN": 402.55, "HSE06": 402.56, "PBEsol": 402.57}, "shifts": [{"from": "the substrate's own line", "eV": {"r²SCAN": 2.13, "HSE06": 2.12, "PBEsol": 2.02}, "initial-state_part_in_r²SCAN_eV": 1.7, "final-state_part_in_r²SCAN_eV": 0.43}], "in_r²SCAN": {"bader_charge_without_and_with_the_hole_e": [-1.54, -1.42], "correction_for_the_hole's_images_already_included_eV": 2.24}}], "agreement_of_the_functionals": {"shifts_whose_sign_they_agree_on": 7, "shifts_whose_sign_they_disagree_on": 0, "their_mean_span": "0.03 eV, or 2% of the shifts' mean size"}, "clean_face's_top_atoms'_binding_energies_in_r²SCAN_eV": ["N bonded to 2 H and Si, 0.0 Å deep: 402.16", "N bonded to H and 2 Si, 1.5 Å deep: 400.95", "N bonded to 3 Si, 1.2 Å deep: 400.59", "N bonded to 3 Si, 2.9 Å deep: 400.64"], "structure": {"about": "In Å, with z along the outward normal. The atoms with lines are numbered, and the rest of the species and the slab's nearest atoms follow.", "cell_ang": [[13.158, 0.0, 0.0], [-6.579, 11.395, 0.0], [0.0, 0.0, 24.0]], "atoms": ["Ru1 0.00 0.00 0.00", "O2 -2.73 1.28 0.02", "C3 -1.68 0.81 -0.15", "C4 -0.78 -2.02 0.40", "C5 1.02 -1.00 1.68", "C6 2.43 -0.82 2.14", "N7 0.69 -0.66 -2.10", "C 0.61 -2.00 0.77", "C 1.59 -2.93 0.11", "C -0.04 -0.12 2.13", "H -1.04 -2.67 -0.43", "H -1.55 -1.95 1.16", "H 1.16 -3.33 -0.81", "H 2.54 -2.46 -0.14", "H 1.80 -3.77 0.77", "H 3.17 -1.13 1.39", "H 2.61 -1.41 3.04", "H 2.62 0.22 2.39", "H 0.27 0.75 2.71", "H -0.97 -0.55 2.49", "C 0.99 1.57 0.13", "O 1.57 2.54 0.39", "H 0.36 -1.62 -2.23", "H 1.69 -0.75 -1.97", "Si 0.34 0.22 -3.61", "H 2.71 2.76 -1.34", "H -1.77 -3.86 -2.10", "H 1.78 -3.19 -3.03", "H -0.63 -4.84 -1.36", "H 2.76 -5.05 -1.36", "H -0.63 2.71 -1.38", "H -2.47 -0.71 -2.00", "N -1.06 -4.56 -2.23", "N -1.35 0.39 -3.68", "N 1.02 1.79 -3.45", "N 3.19 -4.71 -2.21", "H -1.71 1.04 -2.99", "N 1.00 -3.10 -3.68", "N 0.77 -0.64 -5.06", "H 3.55 -0.08 -2.86", "H -3.95 -1.13 -1.36", "N 3.21 2.88 -2.21", "N -1.03 3.10 -2.22", "N -3.44 -0.91 -2.21", "Si -0.04 -4.47 -3.62", "H 4.18 -4.57 -2.08"]}, "run_times": ["the ground state of a slab in VASP, in PBEsol and then r²SCAN and then HSE06, with its answer to a field (180 atoms): 1,852 s on 16 vCPUs (AMD EPYC).", "a core hole of a slab in VASP, in PBEsol and then r²SCAN and then HSE06, 7 runs (180 atoms): 885 to 1,604 s each on 16 vCPUs (AMD EPYC, Intel Xeon)."]}